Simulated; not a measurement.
{"material": "amorphous Hf₀.₆Ta₀.₄O₂.₂ on Ga₂AsP", "family": "amorphous insulators on silicon, germanium and other cubic channels", "design": {"channel": "Ga2AsP", "host": "Hf", "guest": "Ta", "share": 0.4, "nitrogen": 0}, "what": "one periodic stack of amorphous Hf₀.₆Ta₀.₄O₂.₂ and Ga₂AsP(001), with two interfaces", "formula": "Ga48Hf21Ta14As20O89P20", "method": "A stack is periodic, with two abrupt interfaces on Ga₂AsP(001), and has no native oxide, interlayer, hydrogen or fixed charge. Both of the channel's faces end in Ga. The insulator has just enough extra anions to take the electrons of the faces' cut bonds. The channel is an unstrained, ordered cell of eight atoms, and not a random alloy. The insulator was melted and quenched between the faces by the learned potential PET-MAD, with every mass set to 25 u, under restraints that keep the channel whole, its back bonds free of anions, the anions apart and the film unpolarised. Then r²SCAN relaxed it for up to about eight steps at one k-point, with the channel's inner planes held, and lined up the two sides by the potentials at their atoms. The insulator's edges are medians over 6 cells of the glass alone, which PET-MAD quenched and r²SCAN relaxed. They are from PBE0 with 1/ε∞ of exact exchange, in one snapshot of PET-MAD's zero-point and 300 K vibrations. The channel's edges are HSE06's at r²SCAN's lattice, with the valence edge raised as spin–orbit coupling raises r²SCAN's. The code is our DFT code, but for the channel's lattice and spin–orbit shift and the glass's ε∞, which are VASP's.", "check_against_measurements": {"summary": "This method failed its check, against internal photoemission from one group on 12 channels and photoemission from seven groups on silicon. Between channels, a change in the insulator's conduction edge over the channel's valence edge was 0.68 eV off (root mean square), where 0.5 was allowed and predicting no change gives 0.70. A change of insulator was 0.69 eV off for electrons, against 0.64, and 0.87 for holes, against 0.92. Without silica, both were about twice as far off as predicting no change. Against internal photoemission, the conduction edges of insulators other than silica lay 0.5 eV too low on silicon, on average, and 0.5 eV too high on germanium. Barriers for holes were 0.7 eV too high on average, and Al₂O₃'s and HfO₂'s on silicon 0.9 to 2.3 eV too high. Nine of the alloy channels weren't compared, SiGe among them. The channel's gap, which the barrier for electrons subtracts, is unchecked, as are the density, the permittivity and the bonds.", "properties": {}}, "caveats": ["The potential feels no long-range field, and it sets where the ions near the interface end up, and so the interface's dipole. Melting eight pairs again in r²SCAN moved their mean barriers by up to 0.7 eV, and the standard errors leave that out.", "A stack has a gap if r²SCAN gives it over 0.3 eV at its one k-point. The others are averaged in, and the mean is unsound if they are the majority.", "By our own rule, a cell is partly crystallised if its cations' strongest Bragg peak is over half a perfect crystal's. Glassy ones have 0.15 to 0.4 of it, and some lie between.", "The hybrid's gaps of these glasses can miss those of real films by about 2 eV either way. Silica's is 9.9 eV against a measured 8.9 (Afanas'ev and Stesmans, 2000)."], "this_stack": {"electron_barrier_ev": 0.808, "hole_barrier_ev": 3.288, "r2scan_gap_at_one_k_point_ev": 1.81}, "mean_of_all_stacks": {"electron_barrier_ev": 1.275, "hole_barrier_ev": 2.821, "percent_with_a_gap": 90.0}, "partly_crystallised": false, "strongest_bragg_peak_of_the_cations": 0.285, "mean_atom_of_the_channel_faces": {"bonds_to_insulator_anions": 2.125, "bonds_to_insulator_cations": 0.0, "bonds_along_the_face": 0.0, "share_with_under_four_bonds": 0.0}, "largest_force_left_ev_angstrom": 0.071, "quench_ps": 14.1, "structure_from_learned_potential": {"lattice_angstrom": [[11.115, 0.0, 0.0], [0.0, 11.115, 0.0], [0.0, 0.0, 29.227]], "sites_fractional": [["Ga", 0.0198, 0.0092, 0.4665], ["Ga", 0.2082, 0.2409, 0.482], ["Ga", 0.9775, 0.4491, 0.4892], ["Ga", 0.2511, 0.7688, 0.4889], ["Ga", 0.4811, 0.9809, 0.4776], ["Ga", 0.7502, 0.2489, 0.4721], ["Ga", 0.5169, 0.5173, 0.4739], ["Ga", 0.7379, 0.7269, 0.4735], ["P", 0.1166, 0.3724, 0.4289], ["As", 0.3716, 0.1331, 0.4341], ["P", 0.1357, 0.8733, 0.4265], ["As", 0.3669, 0.6334, 0.4321], ["P", 0.6236, 0.3749, 0.4294], ["As", 0.8675, 0.1176, 0.4228], ["P", 0.6192, 0.8672, 0.4309], ["As", 0.8853, 0.6106, 0.4319], ["Ga", 0.0034, 0.248, 0.3797], ["Ga", 0.2509, 0.0053, 0.3813], ["Ga", 0.0057, 0.7478, 0.3822], ["Ga", 0.2433, 0.4998, 0.3833], ["Ga", 0.5009, 0.248, 0.3821], ["Ga", 0.7378, 0.9922, 0.3796], ["Ga", 0.4974, 0.7459, 0.3809], ["Ga", 0.7497, 0.5009, 0.3813], ["P", 0.125, 0.125, 0.3328], ["As", 0.375, 0.375, 0.3328], ["P", 0.125, 0.625, 0.3328], ["As", 0.375, 0.875, 0.3328], ["P", 0.625, 0.125, 0.3328], ["As", 0.875, 0.375, 0.3328], ["P", 0.625, 0.625, 0.3328], ["As", 0.875, 0.875, 0.3328], ["Ga", 0.0044, 0.0, 0.2852], ["Ga", 0.2456, 0.25, 0.2852], ["Ga", 0.0044, 0.5, 0.2852], ["Ga", 0.2456, 0.75, 0.2852], ["Ga", 0.5044, 0.0, 0.2852], ["Ga", 0.7456, 0.25, 0.2852], ["Ga", 0.5044, 0.5, 0.2852], ["Ga", 0.7456, 0.75, 0.2852], ["P", 0.125, 0.375, 0.2377], ["As", 0.375, 0.125, 0.2377], ["P", 0.125, 0.875, 0.2377], ["As", 0.375, 0.625, 0.2377], ["P", 0.625, 0.375, 0.2377], ["As", 0.875, 0.125, 0.2377], ["P", 0.625, 0.875, 0.2377], ["As", 0.875, 0.625, 0.2377], ["Ga", 0.0044, 0.25, 0.1902], ["Ga", 0.2456, 0.0, 0.1902], ["Ga", 0.0044, 0.75, 0.1902], ["Ga", 0.2456, 0.5, 0.1902], ["Ga", 0.5044, 0.25, 0.1902], ["Ga", 0.7456, 0.0, 0.1902], ["Ga", 0.5044, 0.75, 0.1902], ["Ga", 0.7456, 0.5, 0.1902], ["P", 0.125, 0.125, 0.1426], ["As", 0.375, 0.375, 0.1426], ["P", 0.125, 0.625, 0.1426], ["As", 0.375, 0.875, 0.1426], ["P", 0.625, 0.125, 0.1426], ["As", 0.875, 0.375, 0.1426], ["P", 0.625, 0.625, 0.1426], ["As", 0.875, 0.875, 0.1426], ["Ga", 0.9985, 0.0036, 0.0941], ["Ga", 0.2415, 0.2521, 0.0955], ["Ga", 0.0032, 0.5065, 0.0937], ["Ga", 0.2474, 0.7462, 0.0951], ["Ga", 0.5029, 0.0034, 0.0933], ["Ga", 0.7462, 0.2477, 0.0946], ["Ga", 0.5095, 0.4978, 0.0953], ["Ga", 0.742, 0.7544, 0.0932], ["P", 0.129, 0.3788, 0.0466], ["As", 0.372, 0.1352, 0.0471], ["P", 0.1269, 0.8795, 0.051], ["As", 0.3781, 0.6156, 0.0464], ["P", 0.629, 0.3749, 0.0483], ["As", 0.871, 0.1279, 0.0424], ["P", 0.6287, 0.8892, 0.0417], ["As", 0.8674, 0.6282, 0.0465], ["Ga", 0.9894, 0.2758, 0.9996], ["Ga", 0.2562, 0.9932, 0.0041], ["Ga", 0.0055, 0.7578, 0.0063], ["Ga", 0.2813, 0.4618, 0.9982], ["Ga", 0.5026, 0.2617, 0.9995], ["Ga", 0.709, 0.0584, 0.9898], ["Ga", 0.4854, 0.769, 0.0054], ["Ga", 0.7725, 0.4711, 0.9988], ["Hf", 0.3447, 0.3903, 0.8949], ["Hf", 0.9544, 0.1426, 0.7468], ["O", 0.7387, 0.5498, 0.8674], ["O", 0.8089, 0.754, 0.5307], ["O", 0.8055, 0.8314, 0.6916], ["O", 0.4915, 0.295, 0.852], ["O", 0.7076, 0.3941, 0.6923], ["O", 0.1125, 0.4319, 0.5285], ["O", 0.359, 0.8671, 0.9868], ["O", 0.5803, 0.2072, 0.6268], ["Ta", 0.8023, 0.1185, 0.8669], ["Ta", 0.6136, 0.6378, 0.911], ["O", 0.82, 0.1122, 0.8], ["O", 0.2652, 0.5381, 0.8557], ["O", 0.5496, 0.2008, 0.749], ["O", 0.61, 0.6976, 0.7086], ["O", 0.6318, 0.1035, 0.8456], ["O", 0.8819, 0.6116, 0.709], ["O", 0.3553, 0.7249, 0.5416], ["Ta", 0.0447, 0.8705, 0.8295], ["O", 0.5764, 0.5844, 0.6096], ["Hf", 0.2175, 0.0279, 0.7624], ["O", 0.0674, 0.6425, 0.9701], ["O", 0.3046, 0.1325, 0.8072], ["O", 0.485, 0.4455, 0.6955], ["O", 0.2813, 0.5823, 0.7628], ["Ta", 0.4394, 0.1257, 0.8458], ["O", 0.0358, 0.9843, 0.777], ["O", 0.8819, 0.9568, 0.858], ["Ta", 0.8476, 0.8634, 0.9176], ["Hf", 0.9852, 0.3383, 0.8517], ["O", 0.1043, 0.755, 0.5185], ["O", 0.2761, 0.249, 0.5393], ["O", 0.1886, 0.7737, 0.9018], ["O", 0.024, 0.6727, 0.6026], ["O", 0.4382, 0.97, 0.8775], ["Hf", 0.8581, 0.4455, 0.7364], ["O", 0.7208, 0.4079, 0.5835], ["O", 0.4874, 0.7303, 0.9411], ["O", 0.0995, 0.7668, 0.6891], ["Ta", 0.1492, 0.1392, 0.9049], ["O", 0.2407, 0.4967, 0.9383], ["O", 0.7255, 0.3612, 0.7787], ["O", 0.5266, 0.4732, 0.7829], ["O", 0.6378, 0.763, 0.8619], ["Ta", 0.6216, 0.0987, 0.5738], ["O", 0.5481, 0.9581, 0.5388], ["O", 0.4002, 0.0518, 0.596], ["Hf", 0.4062, 0.5744, 0.5775], ["O", 0.5115, 0.5046, 0.8848], ["O", 0.0917, 0.6852, 0.8251], ["O", 0.9843, 0.5114, 0.8806], ["Ta", 0.3703, 0.2291, 0.5891], ["O", 0.4344, 0.7379, 0.7788], ["O", 0.5152, 0.2028, 0.545], ["O", 0.0249, 0.1943, 0.5939], ["O", 0.6457, 0.6034, 0.5041], ["O", 0.74, 0.7532, 0.939], ["Hf", 0.0789, 0.2374, 0.656], ["Hf", 0.6319, 0.7602, 0.6432], ["O", 0.7487, 0.6023, 0.7808], ["O", 0.9643, 0.1735, 0.8865], ["Hf", 0.4432, 0.6054, 0.7318], ["O", 0.9476, 0.9753, 0.5253], ["O", 0.2111, 0.8569, 0.8017], ["O", 0.4305, 0.4817, 0.5238], ["Hf", 0.9228, 0.1568, 0.5438], ["O", 0.0458, 0.4123, 0.6322], ["O", 0.9487, 0.8796, 0.966], ["Ta", 0.389, 0.8926, 0.57], ["O", 0.8834, 0.312, 0.5047], ["O", 0.4304, 0.3888, 0.6056], ["O", 0.3283, 0.1879, 0.8946], ["O", 0.7656, 0.0237, 0.9264], ["O", 0.9523, 0.3114, 0.7112], ["O", 0.2513, 0.2275, 0.6364], ["Ta", 0.2503, 0.813, 0.6704], ["Hf", 0.5145, 0.8439, 0.8252], ["O", 0.2447, 0.8677, 0.6099], ["Ta", 0.7648, 0.7474, 0.7494], ["Hf", 0.9666, 0.8102, 0.5537], ["Hf", 0.1186, 0.6096, 0.9091], ["O", 0.5955, 0.1575, 0.9678], ["O", 0.2354, 0.009, 0.9402], ["Hf", 0.6395, 0.4123, 0.842], ["O", 0.358, 0.6868, 0.6795], ["O", 0.9704, 0.0944, 0.6753], ["Hf", 0.8908, 0.6163, 0.8333], ["O", 0.0962, 0.1884, 0.9616], ["O", 0.6685, 0.8732, 0.7753], ["O", 0.7704, 0.0741, 0.7171], ["O", 0.9419, 0.4701, 0.7975], ["O", 0.8822, 0.3733, 0.9718], ["O", 0.1552, 0.3103, 0.8794], ["O", 0.4775, 0.7938, 0.6102], ["Ta", 0.0816, 0.5115, 0.5837], ["O", 0.3865, 0.7486, 0.8596], ["O", 0.9176, 0.5345, 0.5459], ["Ta", 0.5846, 0.3604, 0.7385], ["Hf", 0.6595, 0.0628, 0.7715], ["O", 0.7828, 0.6784, 0.6197], ["Hf", 0.6009, 0.3879, 0.6309], ["Ta", 0.2686, 0.6758, 0.8157], ["O", 0.6651, 0.5401, 0.9584], ["Hf", 0.748, 0.5744, 0.5627], ["O", 0.1124, 0.9964, 0.8661], ["O", 0.2384, 0.5548, 0.5993], ["O", 0.0152, 0.2441, 0.7978], ["O", 0.397, 0.359, 0.964], ["O", 0.9474, 0.7561, 0.8799], ["O", 0.4868, 0.0069, 0.7933], ["Hf", 0.3383, 0.8536, 0.9176], ["O", 0.7276, 0.1399, 0.5209], ["O", 0.0777, 0.1442, 0.4975], ["O", 0.6595, 0.9382, 0.6275], ["O", 0.7829, 0.2973, 0.8635], ["Hf", 0.8229, 0.0056, 0.6533], ["O", 0.8994, 0.778, 0.7901], ["O", 0.1404, 0.1509, 0.7248], ["O", 0.7956, 0.1106, 0.5977], ["Hf", 0.9392, 0.7266, 0.6588], ["O", 0.2922, 0.9362, 0.7096], ["O", 0.3349, 0.9212, 0.506], ["O", 0.9322, 0.8827, 0.619]]}, "structure_after_r2scan": {"lattice_angstrom": [[11.115, 0.0, 0.0], [0.0, 11.115, 0.0], [0.0, 0.0, 29.227]], "sites_fractional": [["Ga", 0.0185, 0.0129, 0.4675], ["Ga", 0.2084, 0.2432, 0.4843], ["Ga", 0.982, 0.4534, 0.4898], ["Ga", 0.2456, 0.7722, 0.4868], ["Ga", 0.4842, 0.983, 0.4713], ["Ga", 0.7576, 0.2571, 0.4692], ["Ga", 0.5182, 0.5174, 0.4741], ["Ga", 0.7365, 0.7253, 0.4747], ["P", 0.1188, 0.3733, 0.4295], ["As", 0.3702, 0.1379, 0.4333], ["P", 0.1335, 0.8775, 0.4264], ["As", 0.3677, 0.6337, 0.4319], ["P", 0.6247, 0.3781, 0.4285], ["As", 0.8703, 0.1196, 0.4218], ["P", 0.6216, 0.8644, 0.4293], ["As", 0.8861, 0.6127, 0.4328], ["Ga", 0.0063, 0.25, 0.3796], ["Ga", 0.2513, 0.0068, 0.3808], ["Ga", 0.0054, 0.7482, 0.3822], ["Ga", 0.2445, 0.5002, 0.3832], ["Ga", 0.5024, 0.2498, 0.3814], ["Ga", 0.7392, 0.993, 0.3792], ["Ga", 0.4975, 0.7445, 0.3802], ["Ga", 0.7506, 0.5034, 0.3812], ["P", 0.125, 0.125, 0.3328], ["As", 0.375, 0.375, 0.3328], ["P", 0.125, 0.625, 0.3328], ["As", 0.375, 0.875, 0.3328], ["P", 0.625, 0.125, 0.3328], ["As", 0.875, 0.375, 0.3328], ["P", 0.625, 0.625, 0.3328], ["As", 0.875, 0.875, 0.3328], ["Ga", 0.0044, 0.0, 0.2852], ["Ga", 0.2456, 0.25, 0.2852], ["Ga", 0.0044, 0.5, 0.2852], ["Ga", 0.2456, 0.75, 0.2852], ["Ga", 0.5044, 0.0, 0.2852], ["Ga", 0.7456, 0.25, 0.2852], ["Ga", 0.5044, 0.5, 0.2852], ["Ga", 0.7456, 0.75, 0.2852], ["P", 0.125, 0.375, 0.2377], ["As", 0.375, 0.125, 0.2377], ["P", 0.125, 0.875, 0.2377], ["As", 0.375, 0.625, 0.2377], ["P", 0.625, 0.375, 0.2377], ["As", 0.875, 0.125, 0.2377], ["P", 0.625, 0.875, 0.2377], ["As", 0.875, 0.625, 0.2377], ["Ga", 0.0044, 0.25, 0.1902], ["Ga", 0.2456, 0.0, 0.1902], ["Ga", 0.0044, 0.75, 0.1902], ["Ga", 0.2456, 0.5, 0.1902], ["Ga", 0.5044, 0.25, 0.1902], ["Ga", 0.7456, 0.0, 0.1902], ["Ga", 0.5044, 0.75, 0.1902], ["Ga", 0.7456, 0.5, 0.1902], ["P", 0.125, 0.125, 0.1426], ["As", 0.375, 0.375, 0.1426], ["P", 0.125, 0.625, 0.1426], ["As", 0.375, 0.875, 0.1426], ["P", 0.625, 0.125, 0.1426], ["As", 0.875, 0.375, 0.1426], ["P", 0.625, 0.625, 0.1426], ["As", 0.875, 0.875, 0.1426], ["Ga", 0.9996, 0.0028, 0.0945], ["Ga", 0.2422, 0.2514, 0.0955], ["Ga", 0.0044, 0.506, 0.0938], ["Ga", 0.2481, 0.7452, 0.0951], ["Ga", 0.5039, 0.003, 0.0935], ["Ga", 0.7473, 0.2455, 0.0947], ["Ga", 0.5096, 0.4975, 0.0957], ["Ga", 0.7434, 0.7532, 0.0933], ["P", 0.1305, 0.3792, 0.0464], ["As", 0.3733, 0.1343, 0.047], ["P", 0.1274, 0.8786, 0.051], ["As", 0.3779, 0.6137, 0.0462], ["P", 0.6295, 0.3734, 0.049], ["As", 0.8724, 0.1253, 0.0423], ["P", 0.6305, 0.8885, 0.0419], ["As", 0.869, 0.6261, 0.046], ["Ga", 0.9913, 0.2737, 0.0003], ["Ga", 0.2583, 0.9908, 0.0046], ["Ga", 0.0066, 0.7564, 0.0061], ["Ga", 0.2825, 0.4615, 0.9972], ["Ga", 0.5045, 0.2599, 0.9996], ["Ga", 0.7095, 0.0552, 0.9904], ["Ga", 0.488, 0.7665, 0.0063], ["Ga", 0.7744, 0.4663, 0.0001], ["Hf", 0.3529, 0.3909, 0.8951], ["Hf", 0.9569, 0.1373, 0.7468], ["O", 0.743, 0.5494, 0.8682], ["O", 0.8054, 0.7542, 0.5322], ["O", 0.8493, 0.842, 0.7021], ["O", 0.4972, 0.295, 0.8517], ["O", 0.7115, 0.3918, 0.6923], ["O", 0.1181, 0.44, 0.5293], ["O", 0.362, 0.8648, 0.9876], ["O", 0.565, 0.2139, 0.6236], ["Ta", 0.808, 0.1144, 0.8677], ["Ta", 0.6215, 0.6357, 0.913], ["O", 0.8242, 0.1074, 0.8011], ["O", 0.2765, 0.5384, 0.8538], ["O", 0.5534, 0.2009, 0.7492], ["O", 0.6304, 0.6909, 0.7134], ["O", 0.6361, 0.1015, 0.8465], ["O", 0.8928, 0.6089, 0.7088], ["O", 0.3443, 0.7302, 0.5397], ["Ta", 0.0505, 0.868, 0.8317], ["O", 0.5754, 0.5748, 0.6107], ["Hf", 0.2206, 0.0275, 0.764], ["O", 0.0757, 0.646, 0.9695], ["O", 0.3095, 0.1314, 0.8085], ["O", 0.4901, 0.4482, 0.6967], ["O", 0.2893, 0.5987, 0.7598], ["Ta", 0.445, 0.1249, 0.8472], ["O", 0.0412, 0.9807, 0.7786], ["O", 0.8895, 0.9539, 0.8598], ["Ta", 0.8463, 0.8575, 0.9185], ["Hf", 0.991, 0.3357, 0.8514], ["O", 0.0998, 0.7616, 0.5181], ["O", 0.2782, 0.2483, 0.5414], ["O", 0.1953, 0.7763, 0.8992], ["O", 0.0221, 0.6751, 0.6019], ["O", 0.4471, 0.9706, 0.8799], ["Hf", 0.865, 0.4458, 0.7371], ["O", 0.724, 0.4078, 0.5858], ["O", 0.493, 0.7283, 0.9419], ["O", 0.121, 0.7571, 0.6839], ["Ta", 0.1546, 0.1395, 0.9057], ["O", 0.2456, 0.4987, 0.9369], ["O", 0.731, 0.3622, 0.7791], ["O", 0.5352, 0.4764, 0.7834], ["O", 0.6544, 0.7713, 0.8663], ["Ta", 0.6098, 0.1165, 0.5667], ["O", 0.5561, 0.9675, 0.5327], ["O", 0.4229, 0.0573, 0.5906], ["Hf", 0.4073, 0.5835, 0.5763], ["O", 0.5174, 0.5032, 0.8858], ["O", 0.0999, 0.6832, 0.8268], ["O", 0.9913, 0.508, 0.881], ["Ta", 0.372, 0.2336, 0.5918], ["O", 0.4542, 0.7359, 0.7823], ["O", 0.5175, 0.229, 0.5393], ["O", 0.0111, 0.1988, 0.5957], ["O", 0.6476, 0.5999, 0.5055], ["O", 0.7466, 0.7436, 0.9438], ["Hf", 0.0766, 0.2363, 0.6567], ["Hf", 0.6202, 0.7433, 0.646], ["O", 0.7659, 0.6013, 0.782], ["O", 0.9674, 0.1727, 0.8874], ["Hf", 0.4576, 0.6075, 0.7349], ["O", 0.9427, 0.9778, 0.5254], ["O", 0.218, 0.8558, 0.803], ["O", 0.4271, 0.4884, 0.5236], ["Hf", 0.9167, 0.1586, 0.5438], ["O", 0.056, 0.4143, 0.6329], ["O", 0.9484, 0.8786, 0.966], ["Ta", 0.4036, 0.8923, 0.564], ["O", 0.8875, 0.3164, 0.5043], ["O", 0.4248, 0.3951, 0.6065], ["O", 0.3351, 0.1877, 0.8956], ["O", 0.7667, 0.0193, 0.9264], ["O", 0.9563, 0.3094, 0.7117], ["O", 0.2511, 0.22, 0.6367], ["Ta", 0.2722, 0.8141, 0.671], ["Hf", 0.5286, 0.8466, 0.8284], ["O", 0.2774, 0.8774, 0.6124], ["Ta", 0.7774, 0.7508, 0.7507], ["Hf", 0.9629, 0.8131, 0.554], ["Hf", 0.1227, 0.6124, 0.9083], ["O", 0.5989, 0.1569, 0.9678], ["O", 0.2414, 0.008, 0.9404], ["Hf", 0.6458, 0.4112, 0.8429], ["O", 0.4057, 0.707, 0.6772], ["O", 0.9705, 0.0919, 0.6755], ["Hf", 0.8989, 0.6136, 0.834], ["O", 0.1001, 0.1876, 0.9622], ["O", 0.679, 0.8743, 0.7774], ["O", 0.7723, 0.0792, 0.7178], ["O", 0.9512, 0.4671, 0.7976], ["O", 0.8832, 0.37, 0.9721], ["O", 0.1606, 0.3073, 0.8787], ["O", 0.5049, 0.7818, 0.5933], ["Ta", 0.0864, 0.5166, 0.5847], ["O", 0.3965, 0.7515, 0.8607], ["O", 0.9189, 0.5346, 0.5471], ["Ta", 0.591, 0.3597, 0.7388], ["Hf", 0.6637, 0.0629, 0.772], ["O", 0.7808, 0.678, 0.624], ["Hf", 0.5986, 0.3925, 0.6316], ["Ta", 0.2782, 0.6799, 0.8167], ["O", 0.6655, 0.5334, 0.9594], ["Hf", 0.7514, 0.5749, 0.5649], ["O", 0.119, 0.9993, 0.8664], ["O", 0.2417, 0.5678, 0.6011], ["O", 0.0173, 0.2399, 0.7977], ["O", 0.3995, 0.3589, 0.964], ["O", 0.9535, 0.7519, 0.8824], ["O", 0.4922, 0.005, 0.7948], ["Hf", 0.3444, 0.8547, 0.9185], ["O", 0.7282, 0.1517, 0.5182], ["O", 0.078, 0.1456, 0.4996], ["O", 0.6603, 0.9125, 0.6471], ["O", 0.7866, 0.2948, 0.8634], ["Hf", 0.8191, 0.0039, 0.6539], ["O", 0.9096, 0.7772, 0.7944], ["O", 0.1424, 0.1464, 0.7252], ["O", 0.7785, 0.1003, 0.597], ["Hf", 0.9487, 0.7289, 0.6606], ["O", 0.2987, 0.9357, 0.7122], ["O", 0.3429, 0.9224, 0.502], ["O", 0.9295, 0.8829, 0.6193]]}, "definitions": "The barrier for holes is the channel's valence edge less the insulator's, and that for electrons is the insulator's conduction edge less the channel's. By our own rule, the glass's valence edge passes over one filled level for every 20 anions, which in oxides usually puts it 0.2 to 0.7 eV under the highest, and with nitrogen can put it further. Its conduction edge passes over up to as many empty levels that are spread over fewer than ten atoms.", "run_times": ["r²SCAN and HSE06 on the channel's crystal in our DFT code (8 atoms): 49 s on 16 vCPUs (AMD EPYC).", "melt, quench and vibrations of the glass with PET-MAD, 6 runs (96 atoms): 2,324 to 2,488 s each on 4 vCPUs (AMD EPYC).", "r²SCAN relaxation of the glass in our DFT code, 6 runs (96 atoms): 133 to 468 s each on 16 vCPUs (AMD EPYC, Intel Xeon).", "levels of the glass in our DFT code, once with HSE06 and twice with dielectric-dependent PBE0, 6 runs (96 atoms): 323 to 641 s each on 16 vCPUs (AMD EPYC, Intel Xeon).", "melt and quench of the insulator on the channel with PET-MAD, 10 runs (212 atoms): 892 to 2,143 s each on 16 vCPUs (AMD EPYC).", "r²SCAN relaxation of the stack in our DFT code, 10 runs (212 atoms): 195 to 753 s each on 16 vCPUs (AMD EPYC, Intel Xeon)."]}